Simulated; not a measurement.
{"material": "amorphous HfSiO₄", "defect": "Ta in place of Hf", "method": "These results are calculated by density functional theory, in the hybrid HSE06 unless a key names another functional. The film is modelled by 6 periodic cells, with no surface, which were chosen from 8 for a low energy, a wide gap and few dangling bonds. First the learned potential PET-MAD-S 1.6 quenched them from the melt at about 70 K/ps, with springs to keep hot anions from pairing. r²SCAN then aged each by keeping whichever of over 100 local disturbances lowered it, and r²SCAN+rVV10 relaxed it to zero stress. Plain r²SCAN then relaxed its atoms once more. Each site is a random Hf atom of a cell. The film only relaxes about the defect, and isn't melted or annealed with it, so an impurity that was there during growth may be bonded otherwise. Our plane-wave PAW DFT code relaxed each charge at fixed volume and spin, first in r²SCAN (500 eV) from distorted starts and from the neighbouring charges' structures, and then in HSE06 (450 eV) from the best of those, at Γ. Spin–orbit coupling and zero-point motion are left out. Charged cells have Kumagai and Oba's correction, and vertical levels that of Gake et al., both in our own code, with the film's dielectric constants from perturbation theory in r²SCAN, at Γ in one to three of its cells.", "known_error": "In our tests, mostly on vacancies, H and main-group guests in oxides and nitrides, a site's thermodynamic level in HSE06 moved by 0.05 eV in VASP at the same structures (root mean square), by 0.2 in a cell four times as large, and by 0.2 with 60% more starts, which moved a mean of six sites by 0.1. Most hardly moved, and a few by 1 eV or more. Those starts moved HSE06's vertical levels by 0.4 eV, and formation energies in both HSE06 and r²SCAN by 0.2, apart from two sites in Si₃N₄. Where we compared them, HSE06's gaps of such cells lay from about 1.5 eV under measured ones (SiO₂ and AlN) to about 1 over (Nb₂O₅), so whether a level near an edge is in a real film's gap isn't settled.", "check_against_measurements": "In HSE06, eleven vertical levels in amorphous oxides were 0.9 eV from measured absorption, photoemission and detrapping energies (root mean square), which misses our bar of 0.6, though an absorption also has the attraction that these leave out. The error in a change was 1.2 eV, against 2.1 for predicting none. HSE06's thermodynamic levels in two silicate glasses failed against redox potentials in melts: under 80% of pairs were in order, and changes were worse than predicting none. A melt compensates each charge and these cells don't, and the errors follow the defect's charge, by about 1 eV for each unit.", "definitions": "A level is the Fermi level at which two relaxed charges are equal in energy, whatever barrier lies between them. A vertical level keeps the atoms of its first charge, and has no attraction between electron and hole. Each method's edges are its own highest filled and lowest empty levels of the same cell with nothing added. They can be tail states, and they and the film's own traps can lie on the miscoordinated atoms that a fast quench leaves. U is the level at which a charge gains an electron less that at which it loses one. It is given only at sites where every carrier is on or beside the defect, and the spin on the Ta changes in both steps with no bond between anions made or broken, so its mean needn't be the difference of the mean levels. A carrier counts as spread if under about half of it lies in a sphere of 15 atoms' volume. So small a cell can't hold a shallow, hydrogen-like state. A state with no unpaired electron is spin-restricted. Each method has its own state of each charge, which is the lowest that it found, except that one with a spread carrier has to be 0.7 eV lower to count, and one with a carrier trapped elsewhere 0.5 eV. Charges that weren't tried can be lower, as the film itself can trap further carriers. A bond is any contact within 0.45 Å of the covalent radii's sum that no third atom bridges at over 80°. Formation energies have the Fermi level at the method's own valence edge, and exchange atoms with bcc Ta and hcp Hf. They leave out what the glass itself gained, where undoing the defect shows a gain. If the Ta held all the change, its formal valence would be the charge plus 4. An atom's spin or share is that in its Voronoi cell.", "charges_tried": ["+1", "0", "−1"], "site": "4 of 6", "place_angstrom": [6.31, 8.98, 8.08], "bonds_of_the_Hf_that_was_there_in_r2scan": "O at 1.93, O at 2.02, O at 2.06, O at 2.12, O at 2.13, O at 2.36 Å", "the_host_cells_atoms_by_number_of_bonds_in_r2scan": {"Hf": {"5": 4, "6": 9, "7": 5}, "O": {"2": 37, "3": 33, "4": 2}, "Si": {"4": 18}}, "structure_before_relaxing_made_from_the_r2scan_host": {"lattice_angstrom": [[11.671, 0.136, -0.065], [0.136, 11.793, 0.113], [-0.066, 0.114, 11.023]], "positions_angstrom": {"Hf1": [11.41, 11.2, 8.56], "Hf2": [4.65, 9.94, 5.41], "Hf3": [6.62, 8.73, 2.95], "Hf4": [5.67, 0.86, 3.98], "Hf5": [9.27, 8.8, 1.05], "Hf6": [10.23, 3.2, 1.16], "Hf7": [3.83, 8.27, 1.97], "Hf8": [5.29, 6.45, 5.55], "Hf9": [5.61, 5.52, 9.22], "Hf10": [10.28, 2.3, 8.36], "Hf11": [6.39, 11.01, 0.47], "Hf12": [8.24, 10.66, 5.15], "Hf13": [5.71, 2.35, 0.66], "Hf14": [7.97, 11.83, 8.65], "Hf15": [9.15, 7.39, 5.7], "Hf16": [7.79, 4.68, 6.71], "Hf17": [9.25, 2.15, 4.93], "O18": [7.54, 10.64, 6.95], "O19": [0.67, 1.09, 8.43], "O20": [11.48, 3.58, 7.49], "O21": [1.17, 6.86, 9.68], "O22": [1.81, 2.32, 6.34], "O23": [0.93, 4.69, 5.54], "O24": [10.71, 7.82, 8.32], "O25": [3.38, 10.98, 4.02], "O26": [9.76, 3.53, 10.1], "O27": [8.96, 8.13, 10.3], "O28": [9.8, 1.26, 1.34], "O29": [9.29, 5.88, 3.7], "O30": [0.27, 10.84, 6.74], "O31": [4.72, 10.29, 7.57], "O32": [9.98, 5.2, 1.3], "O33": [6.14, 0.87, 2.03], "O34": [3.28, 0.73, 7.89], "O35": [2.2, 9.01, 2.75], "O36": [5.1, 0.8, 10.74], "O37": [0.75, 9.47, 9.25], "O38": [7.55, 3.04, 0.27], "O39": [1.28, 7.79, 7.23], "O40": [2.63, 3.85, 2.88], "O41": [7.49, 4.55, 8.91], "O42": [5.82, 8.44, 6.19], "O43": [0.48, 3.04, 1.47], "O44": [7.77, 3.82, 4.8], "O45": [8.24, 8.19, 7.69], "O46": [6.71, 10.28, 9.63], "O47": [8.19, 11.91, 10.83], "O48": [2.85, 3.02, 0.34], "O49": [10.01, 11.86, 4.85], "O50": [3.21, 7.4, 0.32], "O51": [4.95, 3.49, 9.88], "O52": [6.02, 0.78, 8.04], "O53": [11.15, 2.63, 5.03], "O54": [9.58, 10.19, 8.83], "O55": [1.72, 5.28, 0.78], "O56": [2.62, 9.2, 5.48], "O57": [9.0, 2.96, 6.75], "O58": [11.02, 7.04, 5.2], "O59": [4.76, 8.36, 3.94], "O60": [8.16, 2.05, 8.95], "O61": [5.77, 5.23, 7.15], "O62": [3.35, 5.34, 9.81], "O63": [4.64, 2.51, 4.15], "O64": [10.49, 0.72, 9.95], "O65": [5.55, 7.44, 8.97], "O66": [5.17, 9.63, 1.46], "O67": [9.67, 0.57, 7.51], "O68": [6.45, 5.68, 0.0], "O69": [5.45, 6.95, 2.13], "O70": [7.2, 4.95, 2.42], "O71": [1.85, 6.92, 4.72], "O72": [10.32, 10.45, 0.78], "O73": [4.59, 5.15, 4.21], "O74": [0.56, 10.4, 4.23], "O75": [7.75, 9.99, 1.79], "O76": [9.26, 3.27, 3.03], "O77": [0.17, 5.55, 3.18], "O78": [9.28, 5.81, 6.89], "O79": [6.27, 10.54, 4.17], "O80": [7.31, 6.32, 5.37], "O81": [7.77, 7.42, 1.72], "O82": [2.49, 3.04, 8.75], "O83": [10.49, 7.73, 2.14], "O84": [10.0, 9.55, 5.61], "O85": [8.04, 8.71, 4.37], "O86": [7.51, 0.94, 4.7], "O87": [4.97, 3.69, 1.9], "O88": [4.8, 0.22, 5.76], "O89": [3.67, 6.99, 6.59], "Si90": [9.37, 8.56, 8.81], "Si91": [6.72, 6.18, 1.47], "Si92": [3.33, 3.66, 9.94], "Si93": [0.61, 7.98, 8.66], "Si94": [10.43, 6.18, 2.49], "Si95": [9.82, 11.92, 0.34], "Si96": [11.12, 10.73, 5.34], "Si97": [4.7, 0.16, 7.4], "Si98": [4.22, 3.85, 3.33], "Si99": [2.11, 9.98, 4.02], "Si100": [0.49, 3.26, 6.1], "Si101": [2.05, 1.76, 7.84], "Si102": [0.53, 5.99, 4.7], "Si103": [2.3, 6.34, 10.68], "Si104": [8.12, 3.38, 9.85], "Si105": [1.89, 3.8, 1.45], "Si106": [8.33, 4.56, 3.47], "Si107": [2.34, 7.66, 6.06], "Ta108": [6.31, 8.98, 8.08]}}, "gap_in_hse06_ev": 5.93, "gap_in_r2scan_ev": 4.77, "levels": [{"charges": "+1/0", "above_valence_edge_in_hse06_ev": 4.69, "below_conduction_edge_in_hse06_ev": 1.24, "above_valence_edge_in_r2scan_ev": 3.91}, {"charges": "0/−1", "above_valence_edge_in_hse06_ev": 5.52, "below_conduction_edge_in_hse06_ev": 0.42, "above_valence_edge_in_r2scan_ev": 4.61}], "vertical_levels": [{"from_charge": "0", "to_charge": "+1", "above_valence_edge_in_hse06_ev": 3.42, "below_conduction_edge_in_hse06_ev": 2.51}, {"from_charge": "−1", "to_charge": "0", "above_valence_edge_in_hse06_ev": 4.0, "below_conduction_edge_in_hse06_ev": 1.93}], "u_by_charge_in_hse06_ev": {"0": 0.83}, "states_in_hse06": [{"charge": "+1", "unpaired_electrons": 0, "lowest_of_the_charges_tried_at_fermi_levels": "below 4.69 eV", "formation_energy_in_r2scan_ev": -0.7, "correction_included_in_hse06_ev": 0.06, "bonds_of_the_added_Ta": "O at 1.83, O at 1.93, O at 1.96, O at 1.96, O at 2.07, O at 2.31 Å", "unpaired_electrons_tried_in_either_method": [0], "starts": {"HSE06": 1, "r²SCAN": 7}, "largest_force_ev_per_angstrom": 0.033, "relaxed_positions_of_atoms_that_moved_over_0.15_angstrom": {"Hf15": [9.23, 7.36, 5.48], "O27": [9.09, 8.17, 10.41], "O38": [7.41, 3.02, 0.22], "O42": [5.94, 8.5, 6.28], "O45": [8.12, 8.22, 7.93], "O89": [3.76, 7.14, 6.6]}}, {"charge": "0", "unpaired_electrons": 1, "carriers": "on or beside the defect", "lowest_of_the_charges_tried_at_fermi_levels": "above 4.69 eV and below 5.52 eV", "formation_energy_in_r2scan_ev": 3.2, "bonds_of_the_added_Ta": "O at 1.86, O at 2.00, O at 2.07, O at 2.09, O at 2.14, O at 2.26 Å", "atoms_with_most_spin": [{"atom": "Ta108", "spin": 0.66}], "unpaired_electrons_tried_in_either_method": [1], "starts": {"HSE06": 1, "r²SCAN": 9}, "largest_force_ev_per_angstrom": 0.02, "relaxed_positions_of_atoms_that_moved_over_0.15_angstrom": {"O65": [5.74, 7.51, 8.95]}}, {"charge": "−1", "unpaired_electrons": 0, "carriers": "on or beside the defect", "lowest_of_the_charges_tried_at_fermi_levels": "above 5.52 eV", "formation_energy_in_r2scan_ev": 7.81, "correction_included_in_hse06_ev": 0.24, "bonds_of_the_added_Ta": "O at 1.91, O at 1.96, O at 2.10, O at 2.10, O at 2.22, O at 2.32 Å", "other_minima": [{"uncorrected_energy_over_this_in_hse06_ev": -0.12, "unpaired_electrons": 2, "carriers": "some trapped elsewhere in the film"}], "unpaired_electrons_tried_in_either_method": [0, 2], "starts": {"HSE06": 2, "r²SCAN": 14}, "largest_force_ev_per_angstrom": 0.035, "relaxed_positions_of_atoms_that_moved_over_0.15_angstrom": {"Hf11": [6.21, 10.93, 0.45], "Hf14": [8.1, 11.7, 8.49], "O18": [7.49, 10.64, 6.8], "O27": [8.85, 8.25, 10.22], "O28": [9.65, 1.22, 1.18], "O36": [4.97, 0.81, 10.84], "O45": [8.3, 8.22, 7.52], "O46": [5.91, 9.92, 9.93], "O47": [8.09, 11.64, 10.67], "O52": [6.06, 0.63, 8.16], "O54": [9.73, 10.22, 8.67], "O64": [10.41, 0.64, 9.85], "O65": [6.05, 7.4, 8.88], "O66": [5.07, 9.61, 1.65], "O67": [9.74, 0.61, 7.36], "Si95": [9.7, 11.83, 0.23], "Ta108": [6.4, 9.15, 8.2]}}]}